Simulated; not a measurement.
{"material": "amorphous SiO₂/largely crystalline HfO₂ with an oxide layer of 75% Ce and 25% Dy", "family": "dipole layers between amorphous silica and largely crystalline hafnia", "design": {"dopant": "Ce", "codopant": "Dy", "share": 25}, "added_cations_1e14_per_cm2": {"Ce": 5.44, "Dy": 1.81}, "method": "Learned potentials made this structure. NEP89 quenched the two films, and PET-MAD relaxed them, and then, with every mass set to 25 u, melted the middle of the stack at 5000 K, held it at 3200 K for 4.5 ps, cooled it to 1400 K in 9 ps and then to 100 K, and relaxed it. r²SCAN in our DFT code at 500 eV (PAW, Γ point, dipole correction) then relaxed it for up to 12 steps, towards 0.12 eV/Å. Atoms tagged 0 stayed where the potentials put them, and those tagged 2 moved as one body. The undoped stacks' and crystalline oxides' values were calculated beforehand in our DFT code, with the same PAW files. A threshold shift is the vacuum step of a blank, which is the same stack with a layer of HfO₂, less this stack's. The learned potential is poor for open 4f shells, so it melted Y in place of Dy, and only the DFT relaxation tells the two apart. There Dy is trivalent, with its 4f electrons held in the core, so their levels are left out of the gap.", "check_against_measurements": "This method missed its check: for six elements, differences between mean shifts were 0.32 V off, where 0.25 was allowed and predicting no change gives 0.44. That supports a large change's direction, and not its size. The other quantities are unchecked. No measured shift was compared for Ce. Measured with Dy alone, in other stacks: about −0.25 V from a 1 nm cap, of which an unknown share reached the interface (Van Elshocht et al., Journal of Vacuum Science and Technology B 27, 209, 2009).", "limits": "There is no silicon channel, gate metal or fixed charge, and the layer was put at the interface by hand. The potentials have no explicit long-range electrostatics. PET-MAD's energies favour large dipoles more than r²SCAN's do, so it probably exaggerates differences between layers. The slab's free faces can set its gap. The melt's height is fixed by an assumed volume for each oxide, which the added thickness mostly repeats.", "note": "This is one small glass. Its step scatters from glass to glass by 0.6 to 1.2 V, depending on the layer, so only the mean of many is a prediction. A state's shares are as our DFT code divides it among the atoms, and another division would give other shares.", "caution": "Some of these results are doubtful; see the notes after them.", "zero_of_the_shifts": "The blank only adds HfO₂ to HfO₂, which should shift nothing, yet its vacuum step lies 0.26 ± 0.05 V from that of the stack with no layer, for an unknown cause. So the zero of these shifts is unsure by about that much, and those from the blank were mostly more negative than the measured ones.", "threshold_shift_of_all_cells_V": {"mean": -0.391, "standard_error": 0.057, "cells": 126, "mean_from_the_stack_with_no_layer": -0.13}, "r2SCAN": {"vacuum_step_hafnia_less_silica_eV": -1.391, "slab_gap_eV": 1.316, "highest_filled_state_shares": {"O": 0.93, "Si": 0.0, "Hf": 0.06, "Ce": 0.0, "Dy": 0.0}, "lowest_empty_state_shares": {"O": 0.03, "Si": 0.0, "Hf": 0.0, "Ce": 0.96, "Dy": 0.0}, "threshold_shift_V": -0.284, "largest_force_left_eV_per_angstrom": 0.333, "dopants": {"Ce": {"effective_coordination_number": 5.3, "oxygen_bond_angstrom": 2.262, "share_of_its_oxygens_on_Si": 0.3, "share_of_its_oxygens_on_Hf": 0.67}, "Dy": {"effective_coordination_number": 5.51, "oxygen_bond_angstrom": 2.264, "share_of_its_oxygens_on_Si": 0.55, "share_of_its_oxygens_on_Hf": 0.09}}, "Si_O_Si_bridges": 38, "oxygens_on_one_Si": 20, "O_O_bonds": 0}, "structure_from_the_learned_potentials": {"cell_angstrom": [10.5, 10.5, 30.0], "elements": "O O O Si O O O Si Si Si O O O O Si O O O O O O O O O O Si Si O O O Si Si O Si O O Si O O O Si Si Si O Si O O Si O O O O O O O O Si O Si O O Si Si O Si O Si Si O Si O O O Hf O O Hf O O Hf O O O Hf O O Hf Hf Hf O O Hf Hf O O O Hf Hf O O O O O O O Hf O Hf Hf Hf O O O O O O O Hf O O Hf O O Hf O Hf O O O Hf Hf O Hf O O O O O O O O Hf Hf O O O O Ce O Ce O O Ce Ce Dy Dy O O O O Ce O O O Ce O O", "tags": "10011101101011011000001010011010111000100000101001110010001011000011011122122111111212222111221121222212211112121222111122112111111121211222212111111111111111111111111", "positions_angstrom": [[2.768, 7.344, 15.119], [8.244, 7.063, 5.43], [1.873, 1.411, 7.249], [2.105, 4.533, 11.088], [9.446, 5.284, 13.895], [2.158, 6.012, 10.401], [1.326, 9.439, 7.519], [7.732, 6.449, 11.24], [10.138, 2.817, 9.89], [7.905, 9.722, 8.726], [0.569, 7.337, 13.628], [9.821, 8.393, 6.708], [7.585, 6.011, 9.664], [3.566, 3.883, 10.795], [4.308, 3.884, 6.639], [6.156, 10.169, 12.521], [5.949, 3.074, 10.113], [9.495, 9.501, 9.055], [7.973, 9.884, 5.515], [5.726, 4.216, 5.915], [7.394, 2.097, 5.783], [3.8, 10.243, 7.744], [8.716, 9.935, 11.837], [7.485, 3.846, 7.832], [7.172, 5.272, 12.203], [7.238, 3.66, 6.219], [0.405, 1.994, 6.999], [0.222, 2.671, 15.835], [9.281, 6.746, 11.677], [1.698, 5.361, 7.985], [0.789, 2.49, 17.296], [2.68, 9.256, 8.366], [1.016, 3.472, 10.423], [2.243, 10.394, 11.321], [9.32, 1.927, 11.052], [7.784, 0.582, 7.845], [1.443, 4.853, 6.455], [3.001, 4.612, 5.944], [8.425, 7.63, 14.062], [8.394, 4.509, 5.44], [8.338, 4.94, 8.69], [3.43, 1.327, 7.639], [1.965, 6.646, 8.925], [0.536, 7.417, 8.982], [7.2, 9.434, 11.528], [4.382, 4.26, 8.243], [9.1, 4.064, 9.822], [0.031, 8.687, 8.111], [7.431, 8.528, 7.687], [2.647, 9.609, 9.953], [7.915, 6.477, 16.391], [0.501, 3.952, 18.158], [0.649, 3.451, 6.362], [0.347, 5.81, 5.652], [6.954, 9.917, 9.991], [4.195, 2.248, 6.552], [9.213, 5.822, 5.967], [9.158, 5.789, 7.594], [6.017, 10.128, 14.175], [9.852, 1.128, 6.119], [10.308, 0.777, 13.397], [9.895, 0.552, 11.878], [8.248, 0.815, 6.291], [3.086, 7.684, 8.306], [8.273, 8.459, 6.272], [10.147, 2.132, 8.394], [9.584, 6.796, 13.289], [4.483, 3.291, 9.573], [3.798, 1.894, 9.111], [4.226, 4.537, 16.52], [2.23, 9.434, 12.635], [5.098, 0.855, 14.687], [9.187, 0.976, 22.294], [5.264, 9.813, 22.995], [5.153, 2.502, 20.555], [3.99, 2.67, 24.192], [5.463, 6.134, 22.682], [9.917, 9.825, 20.26], [9.472, 7.859, 21.913], [1.119, 4.148, 20.058], [2.533, 1.269, 14.738], [4.933, 6.322, 20.495], [6.273, 4.525, 19.295], [2.883, 7.696, 23.939], [10.1, 5.551, 20.648], [1.095, 4.346, 22.499], [5.357, 2.6, 22.652], [7.817, 0.934, 23.83], [0.426, 6.343, 22.482], [8.514, 3.141, 19.45], [10.384, 1.37, 18.083], [9.531, 5.485, 17.234], [2.643, 4.349, 23.801], [3.444, 9.651, 24.387], [8.917, 3.742, 22.058], [7.365, 6.512, 21.683], [0.025, 2.544, 22.759], [6.297, 9.838, 19.079], [6.062, 8.082, 23.484], [6.912, 5.921, 24.179], [3.849, 4.254, 22.156], [6.378, 4.319, 22.275], [2.34, 2.029, 17.4], [8.777, 9.455, 23.792], [1.189, 8.291, 23.029], [9.642, 7.669, 19.713], [2.704, 2.825, 20.021], [9.425, 1.272, 19.755], [7.984, 4.749, 20.56], [8.038, 7.555, 23.353], [8.193, 3.962, 16.566], [9.186, 2.603, 24.312], [5.194, 9.678, 20.696], [1.512, 2.679, 24.364], [1.614, 6.105, 24.243], [1.167, 0.688, 22.824], [4.806, 0.773, 18.332], [4.226, 4.345, 20.045], [7.602, 1.163, 16.89], [7.645, 8.382, 19.416], [10.274, 9.784, 22.23], [3.917, 7.724, 22.28], [3.228, 9.723, 16.314], [1.693, 5.773, 14.521], [6.201, 10.49, 24.57], [3.794, 1.144, 16.352], [7.489, 0.796, 19.49], [5.164, 5.906, 16.303], [3.83, 4.647, 18.083], [3.107, 7.81, 20.192], [4.299, 8.027, 16.227], [3.997, 7.693, 18.359], [7.949, 4.247, 23.677], [10.15, 9.759, 15.662], [6.48, 0.872, 22.265], [2.485, 5.554, 20.262], [0.291, 2.391, 20.756], [6.711, 2.686, 24.16], [9.342, 5.98, 23.689], [3.867, 0.874, 22.316], [4.068, 5.962, 24.201], [3.69, 0.979, 20.092], [2.742, 1.07, 23.963], [3.134, 4.49, 15.31], [1.986, 4.608, 12.704], [1.109, 7.633, 20.458], [6.159, 8.658, 17.302], [1.464, 9.579, 14.564], [5.4, 3.334, 13.089], [3.625, 2.559, 13.324], [7.552, 10.258, 14.703], [5.458, 8.703, 14.726], [7.45, 4.855, 14.652], [8.325, 8.615, 15.994], [9.06, 1.522, 15.157], [7.21, 3.137, 11.758], [5.03, 3.088, 16.387], [8.384, 5.97, 19.002], [0.521, 5.649, 16.02], [3.11, 1.186, 11.739], [6.826, 2.578, 17.975], [9.992, 7.48, 17.781], [7.931, 2.961, 13.899], [6.946, 7.844, 11.492], [6.19, 6.65, 18.518], [2.674, 9.808, 20.08], [0.688, 0.275, 10.961]]}, "structure_after_r2SCAN": {"cell_angstrom": [10.5, 10.5, 30.0], "elements": "O O O Si O O O Si Si Si O O O O Si O O O O O O O O O O Si Si O O O Si Si O Si O O Si O O O Si Si Si O Si O O Si O O O O O O O O Si O Si O O Si Si O Si O Si Si O Si O O O Hf O O Hf O O Hf O O O Hf O O Hf Hf Hf O O Hf Hf O O O Hf Hf O O O O O O O Hf O Hf Hf Hf O O O O O O O Hf O O Hf O O Hf O Hf O O O Hf Hf O Hf O O O O O O O O Hf Hf O O O O Ce O Ce O O Ce Ce Dy Dy O O O O Ce O O O Ce O O", "tags": "10011101101011011000001010011010111000100000101001110010001011000011011122122111111212222111221121222212211112121222111122112111111121211222212111111111111111111111111", "positions_angstrom": [[3.122, 7.294, 14.864], [8.244, 7.063, 5.43], [1.873, 1.411, 7.249], [2.16, 4.5, 11.049], [9.349, 5.375, 14.391], [2.185, 5.986, 10.391], [1.326, 9.439, 7.519], [7.841, 6.348, 11.323], [10.176, 2.821, 9.872], [7.905, 9.722, 8.726], [0.766, 7.072, 13.575], [9.821, 8.393, 6.708], [7.647, 5.999, 9.726], [3.634, 3.866, 10.788], [4.308, 3.884, 6.639], [6.3, 10.192, 12.455], [5.983, 3.023, 10.077], [9.495, 9.501, 9.055], [7.973, 9.884, 5.515], [5.726, 4.216, 5.915], [7.394, 2.097, 5.783], [3.8, 10.243, 7.744], [8.854, 9.927, 11.763], [7.485, 3.846, 7.832], [7.214, 5.165, 12.238], [7.238, 3.66, 6.219], [0.405, 1.994, 6.999], [0.465, 2.84, 15.582], [9.386, 6.439, 11.848], [1.698, 5.361, 7.985], [1.052, 2.518, 17.023], [2.68, 9.256, 8.366], [1.067, 3.462, 10.381], [2.29, 10.378, 11.282], [9.374, 1.932, 11.038], [7.784, 0.582, 7.845], [1.443, 4.853, 6.455], [3.001, 4.612, 5.944], [8.825, 7.884, 14.04], [8.394, 4.509, 5.44], [8.338, 4.94, 8.69], [3.43, 1.327, 7.639], [1.965, 6.646, 8.925], [0.536, 7.417, 8.982], [7.344, 9.396, 11.517], [4.382, 4.26, 8.243], [9.12, 4.05, 9.808], [0.031, 8.687, 8.111], [7.431, 8.528, 7.687], [2.686, 9.578, 9.943], [7.923, 6.394, 16.286], [0.745, 3.885, 17.949], [0.649, 3.451, 6.362], [0.347, 5.81, 5.652], [6.974, 9.843, 10.002], [4.195, 2.248, 6.552], [9.213, 5.822, 5.967], [9.158, 5.789, 7.594], [6.246, 10.124, 14.098], [9.852, 1.128, 6.119], [10.435, 0.811, 13.35], [9.992, 0.572, 11.849], [8.248, 0.815, 6.291], [3.086, 7.684, 8.306], [8.273, 8.459, 6.272], [10.147, 2.132, 8.394], [9.713, 6.682, 13.441], [4.52, 3.271, 9.547], [3.798, 1.894, 9.111], [4.458, 4.367, 16.372], [2.225, 9.375, 12.551], [5.293, 0.818, 14.628], [9.55, 0.754, 22.012], [5.626, 9.591, 22.713], [5.533, 2.313, 20.234], [4.352, 2.448, 23.91], [5.825, 5.911, 22.4], [10.285, 9.636, 19.957], [9.846, 7.65, 21.593], [1.469, 3.982, 19.802], [2.72, 1.084, 14.626], [5.294, 6.133, 20.219], [6.627, 4.382, 19.031], [3.246, 7.474, 23.656], [10.464, 5.349, 20.404], [1.458, 4.124, 22.217], [5.719, 2.378, 22.37], [8.179, 0.711, 23.548], [0.788, 6.12, 22.2], [8.791, 2.905, 19.238], [10.64, 1.324, 17.703], [9.703, 5.355, 16.682], [3.005, 4.127, 23.519], [3.806, 9.429, 24.105], [9.295, 3.548, 21.784], [7.741, 6.29, 21.387], [0.387, 2.322, 22.477], [6.64, 9.681, 18.883], [6.425, 7.86, 23.202], [7.274, 5.699, 23.897], [4.212, 4.031, 21.874], [6.74, 4.097, 21.993], [2.601, 2.038, 17.135], [9.14, 9.232, 23.51], [1.551, 8.069, 22.747], [10.034, 7.512, 19.341], [3.046, 2.636, 19.802], [9.783, 1.074, 19.445], [8.412, 4.592, 20.27], [8.4, 7.333, 23.071], [8.31, 3.711, 16.406], [9.548, 2.381, 24.03], [5.55, 9.408, 20.465], [1.874, 2.457, 24.082], [1.976, 5.882, 23.961], [1.53, 0.465, 22.542], [5.096, 0.605, 18.126], [4.579, 4.19, 19.818], [7.875, 0.8, 16.935], [7.973, 8.176, 19.09], [10.637, 9.561, 21.948], [4.279, 7.501, 21.998], [3.428, 9.6, 16.234], [2.043, 5.723, 14.426], [6.563, 10.268, 24.288], [4.037, 0.994, 16.24], [7.83, 0.576, 19.447], [5.377, 5.729, 16.088], [4.008, 4.483, 17.903], [3.458, 7.604, 19.928], [4.554, 7.952, 16.074], [4.307, 7.49, 18.111], [8.312, 4.025, 23.395], [10.385, 9.885, 15.621], [6.843, 0.65, 21.983], [2.821, 5.399, 20.134], [0.625, 2.194, 20.453], [7.073, 2.464, 23.878], [9.704, 5.757, 23.407], [4.229, 0.652, 22.034], [4.43, 5.739, 23.919], [3.985, 0.806, 19.893], [3.105, 0.847, 23.681], [3.41, 4.271, 15.128], [2.074, 4.489, 12.666], [1.45, 7.468, 19.961], [6.399, 8.556, 17.112], [1.631, 9.544, 14.537], [5.56, 3.288, 13.112], [3.705, 2.511, 13.24], [7.77, 10.303, 14.594], [5.695, 8.684, 14.59], [7.212, 4.502, 14.64], [8.545, 8.667, 15.975], [9.272, 1.512, 15.168], [7.306, 3.049, 11.677], [5.37, 2.994, 16.251], [8.858, 5.724, 18.629], [1.023, 5.652, 16.01], [3.207, 1.134, 11.7], [7.049, 2.356, 17.949], [10.12, 7.506, 17.342], [8.068, 2.82, 13.789], [7.165, 7.797, 11.591], [6.61, 6.484, 18.204], [3.02, 9.627, 19.879], [0.772, 0.345, 10.897]]}, "notes_on_the_results": {"known_limit": "Where our DFT code holds a lanthanide's 4f shell in the core, it uses pslibrary's PAW files with an added f projector. That projector was set by agreement with VASP, so a repeat in VASP isn't wholly independent. "}, "run_times": ["melt and quench of 2 cells with the learned potential PET-MAD, 64 runs (167 atoms): 2,269 to 6,037 s each on 4 vCPUs (AMD EPYC, Intel Xeon).", "r²SCAN relaxation in our DFT code, 127 runs (167 atoms): 453 to 4,989 s each on 16 vCPUs (AMD EPYC, Intel Xeon).", "HSE06 single point in our DFT code, 4 runs (167 atoms): 740 to 1,771 s each on 16 vCPUs (Intel Xeon).", "r²SCAN relaxation in our DFT code, with no result as it passed its time limit: 21,604 s on 16 vCPUs (Intel Xeon)."]}